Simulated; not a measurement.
{"material": "amorphous SiO₂/largely crystalline HfO₂ with an oxide layer of 75% Ag and 25% Be", "family": "dipole layers between amorphous silica and largely crystalline hafnia", "design": {"dopant": "Be", "codopant": "Ag", "share": 75}, "added_cations_1e14_per_cm2": {"Ag": 5.44, "Be": 1.81}, "method": "Learned potentials made this structure. NEP89 quenched the two films, and PET-MAD relaxed them, and then, with every mass set to 25 u, melted the middle of the stack at 5000 K, held it at 3200 K for 4.5 ps, cooled it to 1400 K in 9 ps and then to 100 K, and relaxed it. r²SCAN at 500 eV (PAW, Γ point, dipole correction) then relaxed it for up to 12 steps, towards 0.12 eV/Å. Atoms tagged 0 stayed where the potentials put them, and those tagged 2 moved as one body. The undoped stacks' and crystalline oxides' values were calculated beforehand in the DFT code, with the same PAW files. A threshold shift is the vacuum step of a blank, which is the same stack with a layer of HfO₂, less this stack's.", "check_against_measurements": "This method missed its check: for six elements, differences between mean shifts were 0.32 V off, where 0.25 was allowed and predicting no change gives 0.44. That supports a large change's direction, and not its size. The other quantities are unchecked. No measured shift was compared for Ag. No measured shift was compared for Be.", "limits": "There is no silicon channel, gate metal or fixed charge, and the layer was put at the interface by hand. The potentials have no explicit long-range electrostatics. PET-MAD's energies favour large dipoles more than r²SCAN's do, so it probably exaggerates differences between layers. The slab's free faces can set its gap. The melt's height is fixed by an assumed volume for each oxide, which the added thickness mostly repeats.", "note": "This is one small glass. Its step scatters from glass to glass by 0.6 to 1.2 V, depending on the layer, so only the mean of many is a prediction. A state's shares are as the DFT code divides it among the atoms, and another division would give other shares.", "zero_of_the_shifts": "The blank only adds HfO₂ to HfO₂, which should shift nothing, yet its vacuum step lies 0.26 ± 0.05 V from that of the stack with no layer, for an unknown cause. So the zero of these shifts is unsure by about that much, and those from the blank were mostly more negative than the measured ones.", "threshold_shift_of_all_cells_V": {"mean": -0.872, "standard_error": 0.078, "cells": 122, "mean_from_the_stack_with_no_layer": -0.612}, "r2SCAN": {"vacuum_step_hafnia_less_silica_eV": -1.233, "slab_gap_eV": 1.933, "highest_filled_state_shares": {"O": 0.44, "Si": 0.01, "Hf": 0.02, "Be": 0.0, "Ag": 0.53}, "lowest_empty_state_shares": {"O": 0.35, "Si": 0.03, "Hf": 0.02, "Be": 0.0, "Ag": 0.61}, "threshold_shift_V": -0.19, "largest_force_left_eV_per_angstrom": 0.118, "dopants": {"Ag": {"effective_coordination_number": 3.39, "oxygen_bond_angstrom": 2.34, "share_of_its_oxygens_on_Si": 0.35, "share_of_its_oxygens_on_Hf": 0.76}, "Be": {"effective_coordination_number": 3.48, "oxygen_bond_angstrom": 1.613, "share_of_its_oxygens_on_Si": 0.29, "share_of_its_oxygens_on_Hf": 0.71}}, "Si_O_Si_bridges": 44, "oxygens_on_one_Si": 8, "O_O_bonds": 0}, "structure_from_the_learned_potentials": {"cell_angstrom": [10.5, 10.5, 28.0], "elements": "O O Si O O O O O O Si Si O Si Si Si O O O Si O O O Si O O O Si Si O O Si O O O Si O Si O O Si O O O O O Si O Si O Si Si O O Si Si Si O O O O O Si O O O O Si Si O O O O Hf Hf O Hf O O Hf O Hf O O Hf Hf O Hf O Hf O O O O O O Hf O O O O O Hf O Hf O O Hf Hf O O Hf O O O O O O O O O Hf O O O O Hf O O Hf Hf Hf O O Hf O Hf Hf O O O O O Hf O O O Be Ag Ag O Ag Ag O O Ag Be Ag", "tags": "1000010001111101010001000001111010010001110111011001110010010001001010101112121211112221212222111111221111212121222121221211221211112222222211221111111111111", "positions_angstrom": [[5.483, 4.6, 10.047], [2.27, 1.735, 8.271], [4.449, 5.534, 6.073], [8.019, 7.15, 5.081], [8.524, 3.012, 6.305], [0.291, 4.61, 10.404], [5.318, 6.712, 5.332], [0.569, 9.319, 8.521], [6.514, 10.289, 7.571], [2.769, 0.73, 9.47], [0.249, 7.682, 11.906], [5.716, 8.56, 9.498], [9.6, 2.358, 12.659], [1.193, 0.13, 11.899], [6.81, 8.898, 8.388], [9.32, 2.637, 11.062], [5.598, 1.404, 5.708], [8.318, 9.057, 9.032], [6.651, 0.181, 5.973], [6.735, 7.722, 7.278], [9.37, 0.597, 7.724], [4.78, 0.976, 13.176], [8.494, 4.187, 7.418], [1.124, 5.967, 8.196], [9.398, 8.479, 6.772], [2.342, 7.92, 7.05], [1.857, 1.486, 6.683], [9.401, 3.906, 10.069], [4.035, 0.874, 10.529], [3.806, 7.597, 11.194], [4.886, 0.845, 14.818], [7.057, 4.287, 8.118], [0.304, 1.202, 12.732], [2.818, 5.676, 5.979], [5.484, 4.293, 8.463], [3.8, 5.6, 13.004], [4.62, 2.615, 6.206], [8.17, 0.663, 5.536], [8.886, 5.684, 7.002], [5.327, 8.008, 10.952], [9.388, 7.309, 12.671], [6.364, 6.788, 11.302], [1.88, 10.378, 6.451], [6.018, 10.249, 15.284], [8.139, 1.838, 13.243], [1.106, 5.847, 9.808], [4.791, 5.529, 7.668], [2.99, 6.374, 11.899], [2.685, 10.203, 12.442], [1.972, 9.331, 7.684], [1.638, 6.504, 6.73], [8.169, 4.954, 10.364], [10.02, 3.578, 13.6], [6.684, 5.16, 11.029], [9.27, 1.555, 6.401], [6.573, 7.714, 5.659], [0.367, 7.187, 10.367], [0.367, 1.914, 6.124], [4.869, 4.063, 5.473], [5.376, 9.38, 11.895], [4.868, 2.918, 7.807], [9.285, 6.987, 6.119], [3.149, 9.836, 8.676], [6.64, 4.313, 12.361], [9.59, 3.572, 8.446], [6.321, 9.27, 5.186], [4.209, 0.092, 11.973], [9.541, 9.507, 8.028], [1.451, 0.71, 10.417], [3.066, 2.214, 5.886], [2.532, 5.606, 10.536], [0.346, 6.641, 5.728], [4.884, 2.642, 18.87], [8.575, 2.88, 19.091], [1.625, 6.465, 17.291], [3.236, 0.79, 21.382], [6.479, 9.124, 18.339], [8.486, 9.881, 20.903], [5.199, 7.663, 18.883], [6.735, 7.476, 22.917], [6.81, 3.352, 14.069], [10.445, 3.937, 18.779], [3.041, 3.805, 18.584], [3.033, 0.186, 17.51], [10.236, 6.037, 21.393], [3.232, 4.663, 22.867], [8.49, 3.373, 22.49], [3.318, 6.539, 19.264], [4.988, 8.624, 22.487], [6.612, 6.38, 19.324], [1.488, 7.153, 21.101], [4.985, 1.908, 21.096], [4.987, 7.156, 21.099], [3.234, 9.914, 22.85], [5.084, 1.044, 17.669], [6.883, 0.034, 17.074], [5.059, 6.659, 17.114], [8.757, 9.752, 16.533], [5.51, 2.298, 15.123], [10.357, 6.85, 19.167], [10.235, 7.476, 22.916], [3.236, 6.036, 21.393], [3.475, 0.483, 15.545], [1.466, 2.702, 19.088], [8.033, 3.953, 15.441], [10.224, 1.369, 19.251], [6.735, 6.04, 21.39], [10.119, 0.642, 17.198], [10.24, 2.223, 22.91], [1.563, 1.664, 17.373], [8.486, 8.627, 22.488], [3.497, 8.924, 18.348], [8.491, 4.632, 20.91], [1.49, 1.907, 21.091], [1.482, 9.879, 20.903], [8.219, 1.475, 17.678], [6.738, 9.919, 22.859], [0.047, 4.558, 15.99], [4.992, 9.88, 20.904], [10.241, 4.665, 22.868], [1.665, 7.83, 18.716], [3.236, 2.22, 22.917], [8.157, 4.459, 17.982], [1.116, 9.587, 17.673], [4.982, 4.629, 20.911], [4.986, 3.372, 22.492], [6.706, 2.374, 19.559], [6.737, 4.666, 22.861], [3.475, 5.36, 17.346], [6.76, 5.286, 16.68], [9.916, 5.548, 17.553], [3.178, 1.291, 19.318], [8.485, 7.156, 21.099], [10.238, 0.788, 21.384], [6.736, 2.226, 22.913], [1.486, 8.623, 22.488], [6.736, 0.79, 21.385], [3.239, 7.473, 22.919], [10.236, 9.917, 22.858], [8.488, 1.907, 21.097], [3.21, 4.794, 15.483], [5.784, 5.046, 14.874], [1.489, 3.372, 22.489], [1.486, 4.628, 20.908], [8.376, 6.603, 16.647], [5.325, 4.117, 17.598], [9.652, 3.459, 15.207], [7.676, 8.749, 12.702], [8.983, 7.067, 14.705], [0.31, 9.293, 11.903], [1.056, 5.644, 14.387], [8.585, 8.285, 18.808], [1.604, 7.01, 12.615], [10.048, 1.902, 15.71], [1.81, 2.857, 15.246], [4.279, 5.168, 14.409], [8.697, 0.126, 14.503]]}, "structure_after_r2SCAN": {"cell_angstrom": [10.5, 10.5, 28.0], "elements": "O O Si O O O O O O Si Si O Si Si Si O O O Si O O O Si O O O Si Si O O Si O O O Si O Si O O Si O O O O O Si O Si O Si Si O O Si Si Si O O O O O Si O O O O Si Si O O O O Hf Hf O Hf O O Hf O Hf O O Hf Hf O Hf O Hf O O O O O O Hf O O O O O Hf O Hf O O Hf Hf O O Hf O O O O O O O O O Hf O O O O Hf O O Hf Hf Hf O O Hf O Hf Hf O O O O O Hf O O O Be Ag Ag O Ag Ag O O Ag Be Ag", "tags": "1000010001111101010001000001111010010001110111011001110010010001001010101112121211112221212222111111221111212121222121221211221211112222222211221111111111111", "positions_angstrom": [[5.498, 4.621, 10.042], [2.27, 1.735, 8.271], [4.449, 5.534, 6.073], [8.019, 7.15, 5.081], [8.524, 3.012, 6.305], [0.298, 4.684, 10.4], [5.318, 6.712, 5.332], [0.569, 9.319, 8.521], [6.514, 10.289, 7.571], [2.8, 0.734, 9.465], [0.347, 7.717, 11.906], [5.708, 8.586, 9.486], [9.698, 2.437, 12.644], [1.279, 0.175, 11.93], [6.81, 8.898, 8.388], [9.374, 2.688, 11.052], [5.598, 1.404, 5.708], [8.318, 9.052, 9.027], [6.651, 0.181, 5.973], [6.735, 7.722, 7.278], [9.37, 0.597, 7.724], [4.932, 1.039, 13.116], [8.494, 4.187, 7.418], [1.124, 5.967, 8.196], [9.398, 8.479, 6.772], [2.342, 7.92, 7.05], [1.857, 1.486, 6.683], [9.426, 3.953, 10.058], [4.084, 0.898, 10.498], [3.838, 7.629, 11.154], [5.114, 0.934, 14.748], [7.057, 4.287, 8.118], [0.401, 1.284, 12.718], [2.818, 5.676, 5.979], [5.484, 4.293, 8.463], [3.943, 5.649, 12.96], [4.62, 2.615, 6.206], [8.17, 0.663, 5.536], [8.886, 5.684, 7.002], [5.361, 8.037, 10.946], [9.463, 7.296, 12.592], [6.402, 6.82, 11.279], [1.88, 10.378, 6.451], [6.281, 10.376, 15.203], [8.266, 1.896, 13.266], [1.158, 5.886, 9.808], [4.791, 5.529, 7.668], [3.072, 6.386, 11.871], [2.779, 10.294, 12.473], [1.972, 9.331, 7.684], [1.638, 6.504, 6.73], [8.193, 5.005, 10.313], [10.1, 3.688, 13.551], [6.719, 5.194, 10.998], [9.27, 1.555, 6.401], [6.573, 7.714, 5.659], [0.499, 7.269, 10.356], [0.367, 1.914, 6.124], [4.869, 4.063, 5.473], [5.421, 9.401, 11.886], [4.868, 2.918, 7.807], [9.285, 6.987, 6.119], [3.149, 9.836, 8.676], [6.726, 4.337, 12.32], [9.59, 3.572, 8.446], [6.321, 9.27, 5.186], [4.293, 0.147, 11.955], [9.541, 9.507, 8.028], [1.498, 0.691, 10.422], [3.066, 2.214, 5.886], [2.583, 5.598, 10.53], [0.346, 6.641, 5.728], [5.175, 2.79, 18.812], [8.857, 3.029, 19.033], [1.904, 6.613, 17.238], [3.536, 1.012, 21.338], [6.715, 9.304, 18.255], [8.786, 10.104, 20.859], [5.475, 7.828, 18.831], [7.035, 7.699, 22.873], [7.02, 3.482, 14.063], [10.738, 4.085, 18.737], [3.33, 3.959, 18.545], [3.313, 0.324, 17.473], [10.536, 6.26, 21.349], [3.532, 4.886, 22.823], [8.79, 3.595, 22.446], [3.608, 6.7, 19.212], [5.288, 8.847, 22.443], [6.918, 6.581, 19.27], [1.788, 7.376, 21.057], [5.285, 2.13, 21.052], [5.287, 7.378, 21.055], [3.534, 10.136, 22.806], [5.374, 1.214, 17.596], [7.159, 0.188, 16.994], [5.338, 6.814, 17.07], [9.031, 9.887, 16.498], [5.694, 2.411, 15.04], [10.659, 6.981, 19.136], [10.535, 7.698, 22.872], [3.536, 6.259, 21.349], [3.732, 0.546, 15.51], [1.757, 2.846, 19.028], [8.242, 4.046, 15.463], [10.522, 1.528, 19.208], [7.035, 6.262, 21.346], [10.393, 0.772, 17.159], [10.54, 2.445, 22.866], [1.848, 1.796, 17.325], [8.786, 8.85, 22.444], [3.77, 9.08, 18.328], [8.791, 4.854, 20.866], [1.79, 2.13, 21.047], [1.782, 10.101, 20.859], [8.494, 1.603, 17.657], [7.038, 10.142, 22.815], [0.276, 4.642, 15.956], [5.292, 10.102, 20.86], [10.541, 4.888, 22.824], [1.942, 7.973, 18.665], [3.536, 2.442, 22.873], [8.44, 4.628, 17.961], [1.394, 9.725, 17.638], [5.282, 4.852, 20.867], [5.286, 3.595, 22.448], [6.992, 2.541, 19.508], [7.037, 4.888, 22.817], [3.763, 5.511, 17.31], [7.038, 5.44, 16.651], [10.208, 5.679, 17.512], [3.475, 1.453, 19.269], [8.785, 7.378, 21.055], [10.538, 1.01, 21.34], [7.036, 2.448, 22.869], [1.786, 8.845, 22.444], [7.036, 1.013, 21.341], [3.539, 7.696, 22.875], [10.536, 10.14, 22.814], [8.788, 2.129, 21.053], [3.469, 4.931, 15.465], [6.018, 5.197, 14.829], [1.789, 3.594, 22.445], [1.786, 4.85, 20.864], [8.664, 6.746, 16.606], [5.609, 4.276, 17.558], [9.852, 3.549, 15.184], [7.721, 8.763, 12.762], [9.173, 7.171, 14.64], [0.414, 9.326, 12.008], [1.247, 5.724, 14.369], [8.836, 8.383, 18.71], [1.7, 7.025, 12.603], [10.298, 2.014, 15.669], [2.099, 3.02, 15.248], [4.507, 5.283, 14.361], [8.967, 0.146, 14.417]]}, "run_times": ["melt and quench of 2 cells with the learned potential PET-MAD, 64 runs (157 atoms): 2,013 to 5,368 s each on 4 vCPUs (AMD EPYC, Intel Xeon).", "r²SCAN relaxation, 124 runs (157 atoms): 107 to 749 s each on 16 vCPUs (AMD EPYC, Intel Xeon).", "HSE06 single point, 4 runs (157 atoms): 592 to 692 s each on 16 vCPUs (AMD EPYC)."]}